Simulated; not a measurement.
{"formula": "Rb2Li2CeO4", "space_group": "C2/m", "property": "elastic stiffness", "method": {"name": "r²SCAN, from the stresses under strains of about 1% with the atoms relaxed, at 0 K", "program": "dft", "known_error": "In our tests of r²SCAN on semiconductors and insulators without moments, the bulk modulus was typically 6% from the measured one (167 crystals), and the shear modulus 4%, mostly too high (57)."}, "notes": ["The constants are the independent ones, in Voigt's notation, with x along a and y in the plane of a and b.", "The first three moduli are a polycrystal's, as Hill's means of Reuss's and Voigt's bounds, and they give the sound speeds and the Debye temperature. The hydrostatic bulk modulus is a single crystal's, in the limit of zero pressure. The minimum conductivity is Cahill's estimate of what vibrations alone would carry in the same solid fully disordered, at high temperature, and isn't the crystal's.", "An elastically stable crystal can still have unstable vibrations.", "The remaining notes are on the crystal's structure and ground state.", "The gap in r²SCAN is typically 20 to 30% too narrow, by our tests."], "caution": "Some of these results are doubtful; see the notes after them.", "values": {"bulk_modulus_GPa": 60.8, "shear_modulus_GPa": 27.5, "young_modulus_GPa": 71.7, "poisson_ratio": 0.3, "elastically_stable": true, "elastic_constants_GPa": {"C11": 143, "C12": 32.9, "C13": 26.6, "C22": 167, "C23": 21.8, "C33": 97.3, "C44": 7.1, "C55": 15.2, "C66": 51.8, "C15": 1.0, "C25": 2.6, "C35": 8.0, "C46": -2.2}, "density_g_per_cm3": 4.7, "hydrostatic_bulk_modulus_GPa": 58.3, "bulk_modulus_bounds_GPa": [58.3, 63.4], "shear_modulus_bounds_GPa": [18.4, 36.6], "universal_anisotropy_index": 5.0, "bulk_over_shear_modulus": 2.21, "young_moduli_along_x_y_z_GPa": [131, 157, 87.0], "linear_compressibilities_along_x_y_z_per_TPa": [4.49, 4.07, 8.59], "longitudinal_sound_speed_km_per_s": 4.56, "transverse_sound_speed_km_per_s": 2.42, "mean_sound_speed_km_per_s": 2.7, "debye_temperature_K": 324, "minimum_lattice_thermal_conductivity_W_per_m_K": 0.85}, "structure": {"cell": {"a": 12.557, "b": 3.549, "c": 6.588, "beta": 110.46}, "sites": [["Rb", "4i", 0.1418, 0, 0.5695], ["Li", "4i", 0.3172, 0, 0.017], ["Ce", "2a", 0, 0, 0], ["O", "4i", 0.19, 0, 0.125], ["O", "4i", 0.4797, 0, 0.2059]], "relaxed_in": "r²SCAN", "starting_structure": "a calculated one from the Alexandria database"}, "ground_state": {"method": "r²SCAN", "program": "dft", "energy_above_hull_meV_per_atom": 0, "magnetic_order": "none"}, "notes_on_the_results": {"notes": ["The crystal is so anisotropic that its polycrystal's shear modulus, and what follows from that, is only a rough guide."]}, "run_times": {"this_property": ["r²SCAN relaxation in a fixed cell for the elastic constants, 9 runs (9 atoms, 144 k-points): from 5 s (4 steps) to 16 s (5 steps) on 16 vCPUs (Intel Xeon), summing to 92 s."]}}